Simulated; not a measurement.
{"step": "SiF2CH3* → SiFCH3* + F*", "face": "CsCl-type RuSi(110)", "about": "Part of a network of reactions for the thermal atomic layer deposition of RuSi on itself. The slab was cut from the crystal at rev-vdW-DF2's lattice (a = 2.931 Å), and is 6.3 Å thick, with its lowest 50% of atoms held and Ru and Si outermost. In rev-vdW-DF2 it had the lowest surface energy of 8 endings of 5 low-index faces that aren't polar, each in its smallest cell, at chemical potentials midway between those of the film's equilibria with its two neighbouring solids. In rev-vdW-DF2's tests of this slab with Cl, CO and an adatom, a finer k-mesh than the energies' moved an energy of adsorption by up to 0.03 eV (1.5%), a wider cell (where the site was the same) by 0.02 eV (1.1%), and more held layers by 0.04 eV (2.2%), where the percentages are of those energies' mean size. The film is taken to be this form of the crystal, though it may grow in another, or be amorphous.", "method": "Plane-wave PAW DFT in our DFT code. rev-vdW-DF2 made the structures and vibrations, from starts that learned potentials proposed, and r²SCAN+rVV10, optB88-vdW and RPBE are single points on those structures. optB88-vdW is close kin to rev-vdW-DF2, so their agreement shows little, and RPBE has no dispersion, so it binds large fragments too weakly. A star marks what is adsorbed. Each fragment is alone in its cell on a clean face, where a film that grows is crowded and rough. Energies are electronic, with no zero-point energy unless they say so. The slab is Ru32Si32, with its lowest 32 atoms held, in a cell of 0.97 nm² by 25 Å, with a dipole correction. Its k-mesh is 2×2 shifted for structures and 3×3 for energies, which are extrapolated from a Gaussian smearing of 0.2 eV. Each energy had a search for lower electronic states. rev-vdW-DF2's also tested for a magnet, and the other methods have spin only where it found one. Wavenumbers are with the slab held still, so by the reduced mass the stretch of a bond to one of its atoms is too low, by up to about half where that atom is much the lighter. Reactants and products are each at their lowest found, and apart, from runs that aren't among those timed here. Atoms count as bonded within 1.22 times the sum of their covalent radii plus 0.1 Å, and hollows of different stacking aren't told apart.", "search": "The learned potential PET-MAD began 18 scans and 40 guesses with the bonds half made, and refined the lowest, which it also tried at 24 other places. Another learned potential climbed from 32 copies of the lowest tops. DFT tried 2 of the lowest paths, and a lower one may exist. Moves between sites and conformers are taken to be faster than the step. One calculator jumped between all these structures, which is the likely cause of any warning on its trajectory's energy.", "known_errors": ["Against 15 barriers of small molecules on Ru, Rh, Ir and NiAl, derived from measurements (three are those of functionals that match molecular beams, one of them RPBE), the mean absolute error was 0.41 eV (46% of the mean size) in rev-vdW-DF2, 0.50 (55%) in r²SCAN+rVV10, 0.35 (39%) in optB88-vdW and 0.16 (18%) in RPBE. On average rev-vdW-DF2 put the 7 from the gas 0.56 eV (77%) too low, the 5 splittings on the surface 0.29 eV (31%) too low and the 3 recombinations 0.28 eV (22%) too high. In rev-vdW-DF2, 29 differences between them of over 0.2 eV (0.87 on average) were 58% off, and 86% had the right sign. So rev-vdW-DF2 missed our pass mark (0.2 eV and 25%, with differences under 50% off and 85% right in sign). RPBE met it. Trends between faces are barely tested. No measured case had a halogen, a precursor or a large ligand, or was on Mo or a silicide.", "A random 162 steps were searched again on PET-MAD alone, about three times as hard and from another seed. In rev-vdW-DF2 its top was over 0.1 eV lower (about 14% of a typical barrier) in 24, and that much higher in 11. Only 10 of the lower ones were converged saddles that lead to the products, and those were at most 0.5 eV lower.", "As a test of the program alone, VASP made r²SCAN+rVV10 single points on the same structures for 1099 steps of smaller fragments without spin. Its barriers differed from our DFT code's by a mean 0.004 eV (0.6% of their mean size), and by at most 0.03."], "outcome": "The top is a saddle that was converged on DFT's forces, with a negative curvature along its mode. DFT relaxations from its two sides gave the structures before and after it. Those could stop at 0.05 eV/Å, so either may be a shelf and no true minimum.", "top_above_the_reactants_eV": {"rev-vdW-DF2": 0.76, "r²SCAN+rVV10": 0.92, "optB88-vdW": 0.68, "RPBE": 0.77, "range": "0.24 eV, 31% of their mean size (0.24 eV without RPBE)"}, "reaction_energy_eV": {"rev-vdW-DF2": 0.55, "r²SCAN+rVV10": 0.71, "optB88-vdW": 0.51, "RPBE": 0.55, "range": "0.20 eV, 34% of their mean size (0.20 eV without RPBE)", "signs": "agree"}, "rates": {"about": "By transition-state theory, at kT/h over the highest in free energy of the top and the two sides, with no tunnelling, diffusion or count of equivalent paths. Where two fragments meet, a constant is per site, and is to be multiplied by both coverages. The adsorbate's atoms vibrate harmonically on a rigid slab, with imaginary modes and those under 50 cm⁻¹ raised to that, which understates the entropy of what is loosely bound.", "°C": [200, 300, 400], "forward": {"rev-vdW-DF2_zero_point_change_to_the_top_eV": -0.03, "rev-vdW-DF2_prefactor_over_the_top_at_300_°C_per_s": "3.1e+12", "log10_rate_constant_per_s": {"rev-vdW-DF2": [4.7, 6.1, 7.1], "r²SCAN+rVV10": [3.0, 4.6, 5.8], "optB88-vdW": [5.5, 6.7, 7.6], "RPBE": [4.6, 6.0, 7.0], "range": [2.5, 2.1, 1.8], "range_without_RPBE": [2.5, 2.1, 1.8]}}, "backward": {"rev-vdW-DF2_zero_point_change_to_the_top_eV": 0.0, "rev-vdW-DF2_prefactor_over_the_top_at_300_°C_per_s": "3.7e+12", "log10_rate_constant_per_s": {"rev-vdW-DF2": [10.4, 10.8, 11.1], "r²SCAN+rVV10": [10.3, 10.7, 11.0], "optB88-vdW": [10.7, 11.0, 11.2], "RPBE": [10.3, 10.7, 11.0], "range": [0.4, 0.3, 0.2], "range_without_RPBE": [0.4, 0.3, 0.2]}}}, "in_rev-vdW-DF2": {"apart": {"SiF2CH3*": "Si to 1 Ru", "SiFCH3*": "Si to 2 Ru and 1 Si", "F*": "F to 1 Si"}, "along_the_path": {"before": {"eV_against_the_top_on_the_structures_mesh": -0.76, "parting_Si5–F7_Å": 1.63, "bonded": "Si to 1 Ru"}, "top": {"eV_against_the_top_on_the_structures_mesh": 0.0, "parting_Si5–F7_Å": 2.91, "bonded": "Si to 1 Ru; F to 1 Si"}, "after": {"eV_against_the_top_on_the_structures_mesh": -0.29, "parting_Si5–F7_Å": 3.66, "bonded": "Si to 2 Ru; F to 1 Si"}}, "at_the_top": {"bonds_to_the_slab_Å": {"Si5–Ru(s)": [2.26], "F7–Si(s)": [1.66]}, "own_bonds_Å": {"C1–H2": 1.1, "C1–H3": 1.1, "C1–H4": 1.1, "C1–Si5": 1.86, "Si5–F6": 1.61}, "bader_charge_e": -0.41, "bader_charges_e": {"C1": -0.75, "H2": 0.04, "H3": 0.04, "H4": 0.05, "Si5": 1.96, "F6": -0.86, "F7": -0.88}, "work_function_eV": {"clean": 5.14, "with_it": 4.92}, "d_band_centre_of_the_bonded_atoms_when_clean_eV": -1.33, "largest_move_of_a_slab_atom_Å": 0.65, "wavenumbers_cm-1": "28i 44 65 112 124 141 174 206 218 340 548 698 715 768 841 1226 1383 1385 2938 3014 3037", "structure_Å": "C1 0.00 0.00 3.42; H2 0.96 -0.31 2.98; H3 0.07 1.05 3.74; H4 -0.22 -0.61 4.31; Si5 -1.38 -0.17 2.19; F6 -2.70 0.05 3.10; F7 -0.69 -3.00 2.31; Ru(s) -1.49 -0.64 -0.02; Si(s) -0.66 -2.94 0.64"}}, "run_times": ["a search for a fragment's poses with the learned potential PET-MAD (71 atoms): 400 s on 16 vCPUs (Intel Xeon).", "a search for a step's saddles with the learned potential PET-MAD (71 atoms): 1,106 s on 16 vCPUs (Intel Xeon).", "rev-vdW-DF2 search for a saddle and its ends in our DFT code, with the learned potential PET-MAD choosing the steps (71 atoms): 418 s on 16 vCPUs (AMD EPYC).", "rev-vdW-DF2 relaxation of a slab in our DFT code (64 atoms): 22 s on 16 vCPUs (AMD EPYC).", "rev-vdW-DF2 single point on a slab in our DFT code, with a search for lower electronic states, 3 runs (64 to 71 atoms): 13 to 232 s each on 16 vCPUs (AMD EPYC, Intel Xeon).", "r²SCAN+rVV10 single point on a slab in our DFT code, with a search for lower electronic states, 2 runs (64 to 71 atoms): 79 to 140 s each on 16 vCPUs (AMD EPYC).", "optB88-vdW single point on a slab in our DFT code, with a search for lower electronic states, 2 runs (64 to 71 atoms): 22 to 47 s each on 16 vCPUs (AMD EPYC).", "RPBE single point on a slab in our DFT code, with a search for lower electronic states, 2 runs (64 to 71 atoms): 19 to 55 s each on 16 vCPUs (AMD EPYC, Intel Xeon).", "searches for saddles and their ends with a learned potential, and not DFT (71 atoms): 7 s on one shared H100.", "rev-vdW-DF2 force constants of an adsorbate by finite differences in our DFT code, 2 runs (71 atoms): 157 to 1,094 s each on 16 vCPUs (AMD EPYC, Intel Xeon)."]}